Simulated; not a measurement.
{"formula": "CsLiPaCl6", "space_group": "P-31c", "property": "relaxed structure and formation energy", "method": {"name": "r²SCAN+rVV10", "program": "dft", "known_error": "On compounds of Pa to Cm in our tests, with or without rVV10, it missed over 50 measured formation enthalpies by 0.07 to 0.08 eV per atom and 147 volumes by 2.2% on average. Its competing phases and elements may have used any of our builds. Put on one zero, their energies agreed within 0.13 meV per atom in nine of ten, but about one magnetic run in fifty ended in another state."}, "notes": ["A learned potential took the relaxation's first steps, and DFT finished it. No distortion of lower symmetry was looked for, except any that an order of spins or orbitals brings, so the crystal may be unstable against one.", "The values with spin–orbit coupling rest on a further run, with no atom moved and the spins started along c. All the others leave it out. With Pa to Cm we haven't tested the coupling's effect on the formation energy against measurement, and it can differ much between functionals and between programs.", "The hull is built from a list of measured and predicted phases of these elements, in the same method. Most of those were relaxed by a learned potential and then loosely by DFT, which in a few left the potential's cell as it was.", "In our tests the cohesive energies of Th to Cm missed by up to 1 eV per atom.", "The formation energy is relative to bcc Cs, bcc Li, tetragonal Pa and Cl₂ molecules.", "Our list of phases has no other structure of this formula, so none was compared.", "Few compounds of Pa have been made, so a missing competing phase is likelier than usual.", "A partly filled 5f shell has several states in r²SCAN, and a calculation can end in one that is up to 0.1 eV per atom above the lowest, with another gap and another ranking of the magnetic orders.", "The moments on protactinium are the spins alone, without the orbital moment, which opposes the spin and is usually as large or larger. The real moments on protactinium, and their order, may be quite different, or they may vanish.", "Protactinium has no stable isotope, so this crystal is radioactive.", "With spin–orbit coupling a gap in r²SCAN+rVV10 is usually too narrow, so it needn't be nearer the real one than the gap without.", "r²SCAN+rVV10 can choose the wrong magnetic order, or give one to a crystal that really has none."], "caution": "Some of these results are doubtful; see the notes after them.", "structure": {"cell": {"a": 6.728, "c": 15.554}, "sites": [["Cs", "2b", 0, 0, 0], ["Li", "2c", "1/3", "2/3", 0.25], ["Pa", "2d", "2/3", "1/3", 0.25], ["Cl", "12i", 0.0082, 0.3713, 0.1531]], "relaxed_in": "r²SCAN+rVV10", "before_relaxation": {"source": "a calculated one from the Alexandria database", "space_group": "P-31c", "cell": {"a": 6.909, "c": 15.697}, "sites": [["Cs", "2b", 0, 0, 0], ["Li", "2c", "1/3", "2/3", 0.25], ["Pa", "2d", "2/3", "1/3", 0.25], ["Cl", "12i", 0.0019, 0.3744, 0.1535]]}}, "values": {"formation_energy_eV_per_atom": -2.283, "energy_above_hull_meV_per_atom": 44, "cohesive_energy_eV_per_atom": 4.19, "band_gap_eV": 1.35, "gap_is_direct": true, "least_direct_gap_eV": 1.35, "density_g_per_cm3": 3.18, "volume_Å3_per_atom": 33.88, "magnetic_order": "ferromagnetic", "kind_of_order_is_decided_in_this_method": false, "net_moment_μB_per_formula_unit": 1.0, "formation_energy_with_spin_orbit_eV_per_atom": -2.281, "band_gap_with_spin_orbit_eV": 1.07, "dimensions_of_bonding": 3, "is_polar": false, "nearest_neighbours_Å": {"Li–Cl": 2.58, "Pa–Cl": 2.65, "Cs–Cl": 3.43}, "neighbours": {"Cs": "6 Cl at 3.43 Å [CsCl₆ octahedron, angles 77 to 103°]", "Li": "6 Cl at 2.58 Å [LiCl₆ octahedron, angles 86 to 96°]", "Pa": "6 Cl at 2.65 Å [PaCl₆ octahedron, angles 83 to 96°]", "Cl": "1 Li at 2.58 Å, 1 Pa at 2.65 Å and 1 Cs at 3.43 Å"}, "shortest_distances_of_other_pairs_Å": {"Li–Pa": 3.88}, "lowest_mixture_of_other_formulas": [{"formula": "Cs2PaCl6", "space_group": "P-3m1", "share_of_atoms": 0.5, "formation_energy_eV_per_atom": -2.435, "structure_is_by_analogy": true}, {"formula": "PaCl4", "space_group": "I4_1/amd", "share_of_atoms": 0.278, "formation_energy_eV_per_atom": -2.295, "structure_is_from": "the Materials Project"}, {"formula": "LiCl", "space_group": "Fm-3m", "share_of_atoms": 0.222, "formation_energy_eV_per_atom": -2.126, "structure_is_from": "the Materials Project"}], "energy_above_that_mixture_meV_per_atom": 44}, "notes_on_the_results": {"notes": ["The lowest orders that were compared lie within 1 meV per magnetic atom of each other, so in this method the crystal would order only below about 10 K, if at all, unless other pairs of spins couple more strongly.", "Through its 6 Cl, Li shares edges with 3 Pa. Through its 6 Cl, Pa shares edges with 3 Li. That count leaves out Cs.", "The magnetic order is undecided, since the lowest states are too close to rank with confidence.", "The band gap is direct, at a point near k = (0.5, −0.22, 0.11). Both edges of the gap belong to the majority spin. The valence bands are as high at Γ, to within 0.01 eV. r²SCAN puts the filled 5f levels of protactinium too high and the empty ones too low, so the real gap may be much wider than r²SCAN's, as it was by 1.5 to 2 eV in our tests of three dioxides. Here k is in the reciprocal axes of the conventional cell."]}, "run_times": {"relaxation_and_ground_state": ["The learned potential PET-MAD, first guess at the structure, which DFT may not use (18 atoms): 15 s on 4 vCPUs (AMD EPYC).", "r²SCAN+rVV10 single point, 9 runs (spin-polarised): from 8 s (18 atoms, 32 k-points, light settings) to 29 s (36 atoms, 16 k-points, light settings) on 16 vCPUs, summing to 2.2 min.", "r²SCAN+rVV10 single point (18 atoms, 32 k-points, light settings): 19 s on 4 vCPUs (Intel Xeon).", "r²SCAN+rVV10 relaxation (18 atoms, 32 k-points, spin-polarised, 5 steps): 37 s on 16 vCPUs (AMD EPYC).", "r²SCAN+rVV10 single point with band energies, 3 runs (18 atoms, spin-polarised): from 8 s (12 k-points, bands at 15 k-points) to 18 s (75 k-points, bands at 31 k-points) on 16 vCPUs (AMD EPYC), summing to 40 s.", "r²SCAN+rVV10+SOC single point with band energies, 2 runs (18 atoms, 12 k-points): 21 s (bands at 15 k-points) and 22 s (with a search for the band edges over many further k-points) on 16 vCPUs (AMD EPYC).", "Together these used 69 vCPU-minutes."]}}